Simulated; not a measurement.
{"formula": "GeAs2O7", "space_group": "P-1", "property": "Seebeck coefficient against doping and temperature", "of": {"carriers": "holes"}, "method": {"name": "Boltzmann equation at a constant relaxation time, on r²SCAN's bands with spin–orbit coupling", "program": "The DFT code and BoltzTraP2 26.3.1", "known_error": "In our only tests with gaps over 1 eV in r²SCAN, on three oxides and TiCoSb, whose gaps reach 2.2 eV, it fell short of all 14 measured coefficients, typically by a third."}, "notes": ["BoltzTraP2 interpolated the bands from 234 k-points that symmetry leaves distinct, and misses further points near the edges by about 1 meV.", "Each mass is that of one parabolic band with as many holes and the same conductivity or Seebeck coefficient.", "The values without an axis are for grains of all orientations side by side. In so low a symmetry the axes are the conductivity's principal ones, which are found anew at each doping and temperature.", "While one sign of carrier conducts, the coefficient depends on how the relaxation time changes with energy, and not on its length. The second set of values has scattering in proportion to the density of states, which in doped crystals missed measurements by more, nearly always falling short, and sometimes had the wrong sign.", "Doping only moves the Fermi level in the static crystal's bands, which is crude at 10²¹ per cm³. Phonon drag and polarons are left out, and whether the crystal can be so doped or so heated isn't calculated.", "The remaining notes are on the crystal's structure and ground state.", "The gap in r²SCAN is typically 20 to 30% too narrow, by our tests."], "caution": "Some of these results are doubtful; see the notes after them.", "structure": {"cell": {"a": 4.831, "b": 7.012, "c": 7.926, "alpha": 90.84, "beta": 92.68, "gamma": 104.26}, "sites": [["Ge", "1a", 0, 0, 0], ["Ge", "1h", 0.5, 0.5, 0.5], ["As", "2i", 0.0267, 0.6346, 0.2589], ["As", "2i", 0.3987, 0.7642, 0.8084], ["O", "2i", 0.1426, 0.8384, 0.1498], ["O", "2i", 0.1501, 0.3387, 0.5699], ["O", "2i", 0.1949, 0.5398, 0.8786], ["O", "2i", 0.2091, 0.9326, 0.822], ["O", "2i", 0.311, 0.2088, 0.0619], ["O", "2i", 0.3205, 0.5535, 0.2997], ["O", "2i", 0.4425, 0.7309, 0.6022]], "relaxed_in": "r²SCAN", "starting_structure": "a guess, made by putting other elements into another crystal's structure, and relaxing or resizing it with learned potentials"}, "values": {"net_doping_per_cm3": [1e+18, 1e+19, 1e+20, 1e+21], "seebeck_coefficient_microvolt_per_K": {"300 K": [708, 510, 313, 126], "600 K": [781, 582, 384, 190], "900 K": [810, 612, 413, 214]}, "seebeck_coefficient_with_scattering_by_density_of_states_microvolt_per_K": {"300 K": [667, 469, 273, 100], "600 K": [752, 554, 356, 167], "900 K": [789, 591, 392, 196]}, "seebeck_coefficient_by_axis_microvolt_per_K": {"best conducting": {"300 K": [716, 518, 321, 137], "600 K": [786, 588, 390, 194], "900 K": [813, 615, 416, 217]}, "second": {"300 K": [704, 506, 308, 113], "600 K": [775, 576, 378, 185], "900 K": [804, 606, 407, 209]}, "third": {"300 K": [670, 471, 272, 74], "600 K": [747, 548, 351, 164], "900 K": [794, 596, 398, 206]}}, "conductivity_over_relaxation_time_1e18_per_ohm_m_s": {"300 K": [0.0049, 0.049, 0.48, 4.2], "600 K": [0.0038, 0.038, 0.38, 3.5], "900 K": [0.0031, 0.031, 0.31, 2.9]}, "conductivity_over_relaxation_time_by_axis_1e18_per_ohm_m_s": {"best conducting": {"300 K": [0.0094, 0.094, 0.93, 8.5], "600 K": [0.0078, 0.078, 0.78, 7.4], "900 K": [0.0066, 0.066, 0.66, 6.2]}, "second": {"300 K": [0.0038, 0.038, 0.37, 3.1], "600 K": [0.0028, 0.028, 0.28, 2.5], "900 K": [0.0022, 0.022, 0.22, 2.1]}, "third": {"300 K": [0.0014, 0.014, 0.14, 0.9], "600 K": [0.00081, 0.0081, 0.079, 0.65], "900 K": [0.00059, 0.0059, 0.059, 0.52]}}, "fermi_level_below_the_valence_band_top_eV": {"300 K": [-0.16, -0.1, -0.03, 0.04], "600 K": [-0.36, -0.25, -0.12, 0.01], "900 K": [-0.59, -0.41, -0.23, -0.04]}, "conductivity_mass_in_electron_masses": {"300 K": [5.8, 5.8, 5.9, 6.8], "600 K": [7.4, 7.4, 7.5, 8.0], "900 K": [9.0, 9.0, 9.0, 9.6]}, "seebeck_mass_in_electron_masses": {"300 K": [5.3, 5.3, 5.2, 4.8], "600 K": [4.6, 4.6, 4.6, 4.4], "900 K": [3.9, 3.9, 3.8, 3.6]}, "highest_power_factor_over_relaxation_time_1e10_W_per_m_K2_s": {"300 K": 7.3, "600 K": 13, "900 K": 14}, "doping_at_that_power_factor_per_cm3": {"300 K": 5e+20, "600 K": 1e+21, "900 K": 1e+21}, "seebeck_coefficient_at_that_power_factor_microvolt_per_K": {"300 K": 173, "600 K": 190, "900 K": 214}, "gap_of_these_bands_eV": 3.49}, "ground_state": {"method": "r²SCAN", "program": "dft", "energy_above_hull_meV_per_atom": 0, "magnetic_order": "none"}, "notes_on_the_results": {"notes": ["The holes are so heavy that they may hop rather than move in bands, which the calculation assumes.", "The bands have a gap of 3.49 eV, against a gap of 3.49 eV without spin–orbit coupling.", "Within 0.3 eV of their top, the valence bands have maxima at the zone-boundary point k = (0, 0.5, −0.5) (one valley). Here k is in the reciprocal axes of the conventional cell. Valleys with a barrier of under 15 meV between them count as one.", "The highest power factor is sought among the dopings of 10¹⁷ to 10²¹ per cm³ that give the coefficient the carriers' own sign, and leave the Fermi level within 0.5 eV of the gap. At 600 and 900 K it is still rising at one of those limits."]}, "run_times": {"this_property": ["r²SCAN+SOC single point with band energies, 3 runs (20 atoms, 40 k-points): from 31 s (bands at 62 k-points) to 49 s (bands at 130 k-points) on 16 vCPUs (AMD EPYC), summing to 2.0 min.", "BoltzTraP2, band interpolation and Boltzmann transport (20 atoms, 14 bands, 234 irreducible k-points): 7 s on 4 vCPUs (Intel Xeon).", "BoltzTraP2, band interpolation and search for valleys (20 atoms, 14 bands, 234 irreducible k-points): 3 s on 4 vCPUs (Intel Xeon).", "Together these used 32 vCPU-minutes."]}}